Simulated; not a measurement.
{"formula": "CaScMg2", "space_group": "P4/mmm", "property": "plasma frequency and Fermi velocity", "method": {"name": "r²SCAN", "program": "The DFT code and BoltzTraP2 26.3.1", "known_error": "In our tests on 28 metals, its plasma frequencies missed the measured ones by 13% in the median and were mostly too high, most of all in the magnets Fe and FeSn, at 1.7 and 2.6 times the measured."}, "notes": ["BoltzTraP2 interpolated the bands from 1176 irreducible k-points. The sums over the Fermi surface are at 300 K, without spin–orbit coupling. The plasma frequency is Drude's, unscreened. All electrons are taken to have one mean free path λ, which isn't calculated. Correlations that make electrons heavier are left out.", "These are the figures of the magnetic order that is given, and can change much with that order."], "caution": "The crystal's structure or ground state is in some doubt; see the notes after the results.", "values": {"plasma_frequency_eV": 4.35, "rms_fermi_velocity_1e5_m_per_s": 5.23, "resistivity_times_mean_free_path_1e-16_ohm_m2": 14.1, "lowest_plasma_frequency_eV": 3.76, "highest_plasma_frequency_eV": 4.61, "resistivity_times_mean_free_path_along_best_axis_1e-16_ohm_m2": 12.7, "resistivity_times_mean_free_path_along_worst_axis_1e-16_ohm_m2": 17.9, "spin_polarisation_of_current_percent": -17}, "structure": {"cell": {"a": 3.749, "c": 7.68}, "sites": [["Ca", "1a", 0, 0, 0], ["Sc", "1b", 0, 0, 0.5], ["Mg", "2h", 0.5, 0.5, 0.2816]], "relaxed_in": "r²SCAN", "starting_structure": "a calculated one from the Alexandria database"}, "ground_state": {"method": "r²SCAN", "program": "dft", "energy_above_hull_meV_per_atom": 59, "magnetic_order": "ferromagnetic", "kind_of_order_is_decided_in_this_method": false}, "notes_on_the_results": {"notes": ["The plasma frequency is 4.61 eV in the ab plane and 3.76 along c, with a root mean square of 4.35.", "The resistivity times λ is 12.7 × 10⁻¹⁶ Ω m² in the ab plane and 17.9 along c, with a harmonic mean of 14.1.", "The mean plasma frequency is 2.81 eV for the majority spin and 3.32 eV for the minority spin, which add in squares. In these sums the two spins have 0.31 and 0.40 states per eV and atom, with root-mean-square velocities of 5.11 and 5.33 × 10⁵ m/s. With one relaxation time, the current's spin polarisation is 17%, in favour of the minority spin.", "The remaining notes are on the crystal's structure and ground state.", "The magnetic order is undecided, since the lowest states are too close to rank with confidence. DFT often gives a metal weak moments that the real one lacks, so this one's may not be real."]}, "run_times": {"this_property": ["r²SCAN single point with band energies, 7 runs (4 atoms, 1,944 k-points, spin-polarised): from 11 s (bands at 75 k-points) to 21 s (bands at 1,176 k-points) on 16 vCPUs (AMD EPYC), summing to 1.8 min.", "BoltzTraP2, band interpolation and Boltzmann transport, 4 runs (4 atoms, 10 bands): from 11 s (75 irreducible k-points) to 28 s (1,176 irreducible k-points) on 4 vCPUs (Intel Xeon), summing to 63 s.", "Together these used 33 vCPU-minutes."]}}